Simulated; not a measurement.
{"formula": "Mn3O2F4", "space_group": "P4_2/mnm", "property": "band gap and magnetic moments under pressure", "method": {"name": "r²SCAN+U (U = 1.7 eV on Mn), from cells of slightly less and more volume with the shape and atoms relaxed, at 0 K", "program": "dft", "known_error": "In our tests of r²SCAN on nine mostly stiff crystals without moments, the gap's dE/d ln V was on average 1.0 eV from the measured one and its dE/dP 7 meV per GPa, though a soft crystal's error per GPa can be many times that, and those tests say nothing of a magnet's slopes."}, "notes": ["The remaining notes are on the crystal's structure and ground state.", "In our tests on five chlorides and bromides, the gap in r²SCAN with a U was up to 1.5 eV too narrow. We have tested no fluoride, whose gap may be several eV too narrow.", "r²SCAN+U can choose the wrong magnetic order, or give one to a crystal that really has none."], "caution": "The crystal's structure or ground state is in some doubt; see the notes after the results.", "values": {"gap_slope_with_pressure_meV_per_GPa": -47.7, "gap_slope_with_log_volume_eV": 4.68, "least_direct_gap_slope_with_log_volume_eV": 4.7, "log_moment_slope_with_log_volume": 0.12, "hydrostatic_bulk_modulus_GPa": 98.2}, "structure": {"cell": {"a": 4.809, "c": 9.223}, "sites": [["Mn", "2a", 0, 0, 0], ["Mn", "4e", 0, 0, 0.3504], ["O", "4f", 0.3162, 0.3162, 0], ["F", "8j", 0.3139, 0.3139, 0.3127]], "relaxed_in": "r²SCAN+U (U = 1.7 eV on Mn)", "starting_structure": "a calculated one from the Materials Project"}, "ground_state": {"method": "r²SCAN+U", "program": "dft", "energy_above_hull_meV_per_atom": 30, "band_gap_eV": 1.79, "magnetic_order": "antiferromagnetic"}, "notes_on_the_results": {"notes": ["With 2% less and more volume (steps of 0.02 in ln V), and the shape and atoms relaxed, in the same magnetic order, the pressure changes by +2.10 and −1.83 GPa, which is a bulk modulus of 98.2 GPa. Each 1% of volume changes a by 0.46% and c by 0.08%.", "The r²SCAN+U gap changes by −92 meV when squeezed and by +95 meV when stretched, so dE/d ln V is 4.68 eV and dE/dP is −47.7 meV per GPa.", "The gap stays direct, so the least direct gap has nearly the same slope.", "The integral of the spin density's size, which is 1.46 μB per atom, changes by −0.24% when squeezed and by +0.24% when stretched, so d ln m/d ln V is 0.12.", "The remaining notes are on the crystal's structure and ground state.", "In its magnetic order, a distortion shifts atoms by up to 0.02 Å, which is averaged out in the structure that is given."]}, "run_times": {"this_property": ["r²SCAN+U relaxation in a fixed cell, 7 runs (36 atoms, 96 k-points, spin-polarised): from 39 s (2 steps) to 78 s (4 steps) on 16 vCPUs (AMD EPYC), summing to 7.0 min.", "r²SCAN+U single point with band energies, 3 runs (36 atoms, 96 k-points, bands at 35 k-points, spin-polarised): 36 to 40 s each on 16 vCPUs (AMD EPYC), summing to 1.9 min.", "Together these used 2.4 vCPU-hours."]}}